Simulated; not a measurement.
{"material": "amorphous C₈₆H₁₄ at 2.165 g/cm³", "nominal_atomic_percent": {"C": 86.0, "H": 14.0}, "how_its_cells_were_made": "Learned potentials (NEPs) cooled 6 melts of about 114 atoms (starting temperature 4000 K) at 35 to 560 K/ps, at the stated density. Of several coolings of each, the amorphous one of lowest energy was annealed by the learned potential PET-MAD. The amorphous ones were 4 from NEP89. VASP, in r²SCAN+rVV10 without spin, then relaxed each glass's atoms at 0 K. Springs hindered gas molecules from forming while it was hot. The density is an input. So fast a quench leaves far more dangling bonds than a real film has, and the composition may really crystallise or unmix.", "cell": "Number 2 of 4. One cell's values scatter about the glass's.", "atoms_in_the_cell": {"C": 98, "H": 16}, "structure": {"method": "A learned potential's quench, last relaxed in r²SCAN+rVV10 by our DFT code.", "cubic_cell_side_angstrom": 9.709, "positions_angstrom": {"C": [[6.24, 1.1, 0.17], [6.0, 5.22, 8.43], [2.15, 4.27, 5.69], [2.55, 9.54, 8.9], [5.65, 2.21, 9.32], [3.71, 2.02, 1.18], [0.46, 1.87, 2.82], [4.52, 2.81, 0.32], [4.19, 0.7, 6.2], [4.63, 5.12, 8.99], [0.01, 3.08, 6.04], [6.31, 1.79, 6.94], [6.05, 7.4, 9.26], [8.84, 1.16, 9.39], [0.14, 8.49, 9.62], [6.74, 6.45, 8.33], [6.58, 4.55, 3.39], [4.24, 3.02, 5.76], [6.44, 1.32, 3.73], [3.5, 7.29, 8.75], [6.72, 2.36, 4.62], [2.82, 0.64, 5.92], [7.78, 7.73, 2.95], [0.88, 4.17, 2.1], [6.8, 9.65, 3.98], [1.04, 6.12, 9.25], [2.14, 9.1, 5.96], [4.27, 8.32, 2.33], [8.54, 7.33, 1.77], [4.89, 4.07, 5.03], [6.7, 8.67, 2.99], [5.04, 8.81, 7.8], [8.49, 5.41, 6.95], [5.89, 1.57, 2.5], [6.59, 4.06, 7.84], [0.01, 3.11, 2.36], [9.45, 6.37, 2.21], [1.28, 7.59, 3.28], [2.22, 6.67, 5.83], [3.42, 9.45, 2.17], [0.75, 4.28, 6.03], [3.82, 7.13, 2.97], [3.14, 4.63, 1.13], [0.19, 5.31, 1.49], [6.12, 3.72, 4.4], [2.57, 2.44, 1.86], [4.16, 5.26, 4.7], [2.1, 5.31, 8.76], [4.93, 1.87, 6.24], [8.73, 2.74, 1.35], [2.86, 7.92, 5.82], [4.72, 9.12, 6.58], [4.64, 6.03, 3.57], [2.44, 6.85, 3.16], [1.51, 0.67, 9.04], [8.35, 3.11, 6.33], [7.62, 9.37, 5.09], [0.38, 3.78, 9.27], [0.03, 6.66, 3.63], [4.35, 8.0, 5.68], [1.16, 7.56, 9.32], [7.48, 2.0, 5.91], [9.16, 2.66, 0.03], [1.61, 3.95, 8.62], [2.09, 0.06, 2.63], [2.09, 1.83, 5.87], [8.27, 0.7, 5.74], [5.71, 8.77, 1.84], [0.09, 5.15, 0.08], [8.68, 8.11, 0.59], [5.82, 5.63, 2.96], [8.47, 7.35, 4.08], [4.14, 0.76, 1.53], [2.83, 3.03, 5.73], [2.4, 8.13, 8.93], [0.72, 9.1, 6.15], [1.08, 8.94, 3.11], [0.86, 6.67, 6.3], [0.17, 7.87, 6.52], [7.56, 0.55, 9.64], [8.41, 7.8, 6.81], [9.67, 0.62, 6.05], [1.75, 1.48, 2.52], [7.6, 8.91, 0.36], [2.87, 5.45, 5.44], [0.1, 5.47, 6.4], [7.88, 6.57, 7.49], [0.22, 0.2, 9.31], [5.58, 0.56, 1.44], [6.39, 8.18, 0.63], [4.81, 7.85, 8.67], [4.17, 4.14, 0.25], [7.78, 4.19, 7.0], [2.24, 3.82, 1.82], [6.19, 2.74, 8.08], [3.45, 5.91, 8.71], [7.84, 7.91, 5.35], [0.68, 1.83, 5.94]], "H": [[7.49, 4.3, 2.86], [3.53, 0.25, 8.73], [1.67, 1.73, 8.96], [2.21, 3.19, 8.14], [6.4, 0.78, 7.32], [9.49, 1.06, 3.1], [6.12, 6.13, 2.05], [0.34, 5.79, 4.19], [7.99, 2.03, 1.69], [2.29, 5.79, 3.33], [8.08, 8.69, 7.34], [6.82, 7.47, 5.35], [3.02, 5.7, 1.19], [4.82, 7.08, 6.02], [4.68, 8.21, 4.67], [5.68, 2.59, 2.22]]}}, "density": {"method": "It's an input.", "g_per_cm3": 2.17}, "pressure": {"method": "The static pressure at that density, in r²SCAN+rVV10 by our DFT code.", "known_error": "It was within 1.5 GPa of VASP's in 19 films. It depends on the quench, and isn't a prediction of a deposited film's stress.", "gpa": 3.1}, "thermal_conductivity": {"method": "Calculated by the harmonic theory of Allen and Feldman, in r²SCAN+rVV10 without spin, by our plane-wave PAW DFT code. That relaxed the cell's atoms again at its volume, to 0.003 eV/Å, and found its force constants by perturbation theory, at 500 eV and the k-point (¼, ¼, ¼). They were interpolated to 4×4×4 wavevectors. The long-ranged forces of the Born charges are left out in this cell, where the filled and empty levels at that k-point, which may be a defect's, lie within 0.5 eV, and the levels there are smeared by 0.05 eV. A mode's diffusivity sums its couplings to the others by the heat flux, and we gave that sum's delta function a Gaussian's standard deviation of 2.6 meV, which is four spacings of the lower half of the modes. The modes have Bose–Einstein statistics, and the structure is frozen at every temperature. Anharmonicity, the long free paths of sound waves, any electrons' heat and a film's interfaces are left out.", "known_error": "It failed its check, and can read far too low. For 17 films of silicon nitride, silicon and carbon at room temperature, it gave a median 0.7 of the measured value, and 0.4 to 1.0 for eight in ten. It told them apart no better than one constant does. Hydrogenated silicon came out at a third of the measured value, and a bulk diamond-like carbon at under a tenth. Three carbon films read 0.8 to 1.5 at room temperature, and 0.4 to 0.9 at 100 K.", "cautions": ["Some of these results are doubtful; see the notes after them."], "at_300_k_w_per_m_k": 1.63, "along_x_y_and_z_at_300_k_w_per_m_k": [1.68, 2.48, 0.731], "by_temperature_w_per_m_k": {"100 K": 0.444, "150 K": 0.765, "200 K": 1.08, "250 K": 1.38, "300 K": 1.63, "400 K": 2.03, "500 K": 2.31, "600 K": 2.51}, "notes_on_the_results": {"cautions": ["In this cell, halving or doubling the Gaussian changes the value at 100 K by 16%."]}}, "notes_on_the_results": {"remarks": ["2 of the 6 melts ended with crystallites or stacked layers, and are left out."]}, "run_times": ["r²SCAN+rVV10 relaxation, perturbation theory and Allen–Feldman sums in our DFT code (114 atoms): 411 s on 16 vCPUs (AMD EPYC)."]}